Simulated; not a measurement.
{"formula": "MgTi8O16", "space_group": "P1", "property": "refractive index and optical absorption", "method": {"name": "r²SCAN+U by independent particles, moved to HSE06's gap, without excitons, local fields, phonons or spin–orbit coupling", "program": "dft", "known_error": "We have no test on magnets, and in our tests on 54 other crystals with direct gaps over 1.2 eV, it missed the refractive index measured below the gap by 3% on average."}, "notes": ["HSE06 can hold up moments and open a false gap in a compound that is really a metal, as many with one d electron or a mixed valence are.", "The onsets share the error of HSE06's gap. In our tests on seven magnetic oxides of Ti or V, HSE06's gap was 0.9 to 2.2 eV wider than the measured one.", "Coordinates of k are in the reciprocal axes of the conventional cell.", "The remaining notes are on the crystal's structure and ground state.", "r²SCAN+U can choose the wrong magnetic order, or give one to a crystal that really has none.", "A U can give moments to a compound with one d electron that really has none, as it does the metal SrVO₃, and VO₂, whose ions really pair."], "caution": "Some of these results are doubtful; see the notes after them.", "structure": {"cell": {"a": 5.18, "b": 5.609, "c": 9.327, "alpha": 88, "beta": 88.44, "gamma": 88.86}, "sites": [["Mg", "1a", 0.0053, 0.0032, -0.003], ["Ti", "1a", 0.1546, 0.695, 0.7562], ["Ti", "1a", 0.1611, 0.2163, 0.536], ["Ti", "1a", 0.398, 0.7384, 0.2684], ["Ti", "1a", 0.4486, 0.2617, 0.0321], ["Ti", "1a", 0.6375, 0.0108, 0.7685], ["Ti", "1a", 0.6467, 0.5223, 0.5282], ["Ti", "1a", 0.8928, 0.0298, 0.2945], ["Ti", "1a", 0.907, 0.5045, 0.0349], ["O", "1a", 0.0818, 0.7636, 0.1624], ["O", "1a", 0.0813, 0.2434, 0.138], ["O", "1a", 0.2189, 0.9871, 0.3895], ["O", "1a", 0.2422, 0.4882, 0.9108], ["O", "1a", 0.3419, 0.9946, 0.895], ["O", "1a", 0.3486, 0.4935, 0.4079], ["O", "1a", 0.4783, 0.2472, 0.6262], ["O", "1a", 0.4831, 0.7322, 0.6649], ["O", "1a", 0.5822, 0.5392, 0.1369], ["O", "1a", 0.5996, 0.0233, 0.1682], ["O", "1a", 0.7159, 0.7797, 0.3932], ["O", "1a", 0.7649, 0.2592, 0.914], ["O", "1a", 0.8534, 0.7585, 0.8888], ["O", "1a", 0.8461, 0.2798, 0.416], ["O", "1a", 0.9845, 0.5012, 0.6321], ["O", "1a", 0.9983, 0.0012, 0.665]], "relaxed_in": "r²SCAN+U (U = 1.4 eV on Ti)", "starting_structure": "a calculated one from the Materials Project"}, "values": {"refractive_index_at_long_wavelengths": 2.57, "electronic_permittivity": 6.59, "refractive_index_at_589_nm": 1.93, "refractive_index_at_589_nm_by_polarisation": {"at 40° from a": 1.69, "at 15° from c": 2.17, "at 39° from b": 2.17}, "birefringence_at_long_wavelengths": 0.223, "birefringence_at_589_nm": 0.479, "abbe_number": null, "onset_of_direct_absorption_at_1_per_μm_eV": 1.18, "onset_above_band_gap_eV": 0.3, "onset_of_direct_absorption_at_10_per_μm_eV": 1.6, "direct_absorption_at_589_nm_per_μm": 18, "efficiency_of_an_ideal_solar_cell_0.5_μm_thick_by_direct_absorption_percent": 21.8}, "ground_state": {"method": "r²SCAN+U", "program": "dft", "energy_above_hull_meV_per_atom": 56, "magnetic_order": "ferromagnetic", "kind_of_order_is_decided_in_this_method": false}, "notes_on_the_results": {"notes": ["Every transition is moved up by 0.64 eV, which makes the least direct gap 1.17 eV, as in HSE06. The band gap in HSE06 is 0.88 eV, and without phonons nothing is absorbed between the two.", "The transition across r²SCAN+U's least direct gap, at a point near k = (0.14, 0.47, 0.22), is forbidden or nearly so: its Kane energy 2|p|²/m is under 0.01 eV. No transition at that point up to 3.0 eV higher has a mean Kane energy of 1 eV.", "The polarisations' onsets lie close together: their spread, from where one reaches 1 per μm to where all do, is 0.05 eV.", "Up to 8 eV, the mean ε₂, smoothed by 0.1 eV, has peaks of 3.9 at 1.8 eV and 7.7 at 5.5 eV.", "Light of 589 nm lies above the direct gap, so the index there is the real part of a complex one, which we haven't tested and which can change fast with the wavelength. The mean index doesn't rise from 656 nm to 486, where it is 2.37 and 2.05, so it has no Abbe number.", "Sunlight (AM1.5G) offers 52.1 mA/cm² above the band gap of 0.88 eV, of which a film 500 nm thick on a mirror, with no reflection at its front, absorbs 40.1 by direct transitions. With only the radiative loss of a perfect absorber with that gap, a film's efficiency would be 21.8%. That is as uncertain as the absorption near the edge.", "The shift exceeds the gap that it corrects, so the strength of the absorption near the edge is uncertain. Where that absorption is strong, the index is uncertain too, even at long wavelengths. In a magnet one shift for all transitions is crude, and those within an ion's own shell, which colour many such crystals, are missing.", "The remaining notes are on the crystal's structure and ground state.", "The magnetic order is undecided, since the lowest states are too close to rank with confidence."]}, "run_times": {"this_property": ["HSE06 single point with band energies, 2 runs (25 atoms, 32 k-points, bands at 8 k-points, spin-polarised): 2.1 to 2.2 min each on 16 vCPUs (AMD EPYC).", "PBEsol+U single point, 2 runs (25 atoms, 12 k-points, spin-polarised): 17 to 21 s each on 4 vCPUs (AMD EPYC).", "PBEsol+U search for the lowest filling of the orbitals (25 atoms, 12 k-points, spin-polarised, light settings): 1.9 min on 4 vCPUs (AMD EPYC).", "r²SCAN+U single point with independent-particle optics (25 atoms, 147 k-points, 206 bands, k·p interpolation between the k-points, spin-polarised): 3.4 min on 16 vCPUs (AMD EPYC).", "r²SCAN+U single point with independent-particle optics (25 atoms, 147 k-points, 1 k-point for the optics, 71 empty bands, spin-polarised): 2.8 min on 16 vCPUs (AMD EPYC).", "Together these used 3.0 vCPU-hours."]}}